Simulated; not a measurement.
{"formula": "CeTm3S6", "space_group": "P2_1/m", "property": "effective masses", "method": {"name": "r²SCAN without spin–orbit coupling or phonons, as the bare bands' conductivity masses, averaged over each edge's carriers at 300 K", "program": "Our DFT code and BoltzTraP2 26.3.1"}, "notes": ["A carrier's mass is the harmonic mean over directions.", "The distance to the next band is the least at one k-point, among the states within 0.1 eV of the edge.", "The masses are averaged over magnetic domains.", "Real 4f levels, which are left out, can lie within the gap, and then take the place of a band edge.", "The moments are held in their order, which a real crystal may have lost at 300 K. Another order, even of nearly the same energy, can halve or double a heavy mass.", "Values are capped at 50 mₑ. A heavier mass is only rough, and the interpolation's noise can make it far too light.", "The remaining notes are on the crystal's structure and ground state.", "Tm is calculated as trivalent, with its 4f electrons held in the core, so their moment and levels are left out. Its PAW file is pslibrary's, regenerated with an added f projector that was set by agreement with VASP.", "r²SCAN leaves the 4f electron of trivalent Ce at the Fermi level, which can make an insulator a metal. A partly filled 4f shell has several states in r²SCAN, and a calculation can end in one that is up to 0.1 eV per atom above the lowest. Tm's empty 4f level may really lie below the conduction band, and narrow the gap.", "Beside the open 4f shell of trivalent Ce, Eu or Yb, the gap in r²SCAN usually opens at the 4f levels, and was 4 to 8 times too narrow in our tests on five oxides.", "r²SCAN can choose the wrong magnetic order, or give one to a crystal that really has none."], "caution": "Some of these results are doubtful; see the notes after them.", "structure": {"cell": {"a": 10.968, "b": 3.95, "c": 11.221, "beta": 108.91}, "sites": [["Ce", "2e", 0.0502, 0.25, 0.1955], ["Tm", "2e", 0.1612, 0.25, 0.5875], ["Tm", "2e", 0.4436, 0.25, 0.3335], ["Tm", "2e", 0.6787, 0.25, 0.001], ["S", "2e", 0.1208, 0.25, 0.9636], ["S", "2e", 0.3931, 0.25, 0.5572], ["S", "2e", 0.478, 0.25, 0.1116], ["S", "2e", 0.7307, 0.25, 0.7704], ["S", "2e", 0.8018, 0.25, 0.2511], ["S", "2e", 0.9181, 0.25, 0.5914]], "relaxed_in": "r²SCAN", "starting_structure": "a calculated one from the Materials Project"}, "values": {"electron_mass_mₑ": 0.75, "electron_masses_by_direction_mₑ": {"along b": 0.45, "at 13° from the normal to the ab plane": 0.89, "at 13° from a": 1.5}, "electron_density_of_states_mass_mₑ": 0.82, "effective_density_of_conduction_states_at_300_K_per_cm3": 1.9e+19, "distance_to_the_next_conduction_band_of_its_spin_eV": 0.35, "hole_mass_mₑ": "over 50", "hole_masses_by_direction_mₑ": {"along c": "over 50", "along b": "over 50", "normal to the bc plane": "over 50"}, "hole_density_of_states_mass_mₑ": 22, "effective_density_of_valence_states_at_300_K_per_cm3": 2.5e+21, "distance_to_the_next_valence_band_of_its_spin_eV": 0.0}, "ground_state": {"method": "r²SCAN", "program": "our DFT code", "energy_above_hull_meV_per_atom": 0, "magnetic_order_without_the_4f_moments_of_Tm": "antiferromagnetic", "kind_of_order_is_decided_in_this_method": false}, "notes_on_the_results": {"notes": ["Holes: 110 mₑ along c, 470 along b and 1600 normal to the bc plane, with a harmonic mean of 250. Their density-of-states mass, with all bands and valleys, is 21.6 mₑ. At the edge's own wavevector, the next band of its spin lies 0.03 eV lower. Among the states within 0.1 eV of the edge, that vertical distance falls to zero.", "The gap of these bands, 0.50 eV, is well under HSE06's, 1.81, so their edges may be other states than the real ones, or have other shapes.", "The conduction band may be cerium's 4f, which r²SCAN misplaces.", "The magnetic cell is twice as large as the crystal's primitive cell. That folds the bands, so the next band can be the same one, brought from another wavevector.", "The remaining notes are on the crystal's structure and ground state.", "One compound that might be among its lowest competing phases, CeTmS₃ (from the Materials Project, space group Pnma, with 60 atoms in its primitive cell), went uncalculated, so the energy above the hull may be too low.", "The magnetic order is undecided, since the states that were compared may fill their orbitals differently."], "on_the_method": {"known_error": "We have no test on magnets or on bands as narrow as its holes', whose masses depend strongly on the functional, and whose real carriers often hop as small polarons."}}, "run_times": {"this_property": ["Our DFT code, r²SCAN single point with band energies, with its SCF unconverged, 14 runs (40 atoms, 48 k-points, spin-polarised): from 9.3 min (bands at 320 k-points) to 57 min (bands at 263 k-points) on 16 vCPUs, summing to 4.4 h.", "Our DFT code, r²SCAN single point with band energies, 7 runs (40 atoms, 48 k-points, spin-polarised): from 15 min (bands at 36 k-points) to 24 min (bands at 320 k-points) on 32 vCPUs (AMD EPYC), summing to 2.1 h.", "BoltzTraP2, band interpolation and Boltzmann transport (40 atoms, 8 bands, 451 irreducible k-points): 11 s on 4 vCPUs (Intel Xeon).", "Together these used 139 vCPU-hours."]}}